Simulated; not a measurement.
{"formula": "SrTiO3", "space_group": "Pm-3m", "property": "point defect", "of": {"defect": "Cl on O's site"}, "method": {"name": "r²SCAN supercell at one k-point, searched from several starting structures in PBEsol, relaxed in VASP, given its energies by single points in our DFT code, corrected for its size, and set against HSE06's band edges, with VASP's changes of energy in a larger supercell of 130 atoms", "program": "VASP 6.6.1 for the supercells' structures, with our DFT code for their energies, our DFT code for the band edges and the permittivity, and pydefect 0.10.1 for the correction", "known_error": "Twenty donors' levels were 0.15 eV from measured ones on average, but the seven deeper than 0.1 eV were 0.4 off and the worst 1.4; formation energies were 0.5 eV off for Schottky and Frenkel pairs, nearly all in halides, and a like calculation of neutral oxygen vacancies was 0.8 eV off; those tests had no larger supercell. All those tests but the oxygen vacancies' had VASP's energies for the supercells, and not our DFT code's. The cells weren't relaxed again in our DFT code, which would usually change the energies only slightly."}, "notes": ["Only the nearest neighbours are listed, so longer bonds may be left out. In such a compound of Ti, HSE06's gap may be too wide as well as too narrow, and the levels' depths err with it. The edges' error also passes into the formation energies of charged states, and of those with a shallow or localised carrier.", "The remaining notes are on the crystal's structure and ground state.", "The gap in r²SCAN is typically 20 to 30% too narrow, by our tests."], "caution": "Some of these results are doubtful; see the notes after them.", "structure": {"cell": {"a": 3.907}, "sites": [["Sr", "1a", 0, 0, 0], ["Ti", "1b", 0.5, 0.5, 0.5], ["O", "3c", 0, 0.5, 0.5]], "relaxed_in": "r²SCAN", "starting_structure": "a measured one from the Crystallography Open Database"}, "values": {"host_band_gap_eV": 3.34, "stable_charges": [1, 0], "further_charges_may_be_stable": true, "transition_levels": [{"charges": "+1/0", "above_valence_band_eV": 3.34, "below_conduction_band_eV": 0.0, "kind": "shallow donor"}], "formation_energy_with_fermi_level_at_valence_band_top_eV": {"+1": -0.81, "0": 2.53}, "formation_energy_with_fermi_level_in_mid_gap_eV": 0.86, "growth_for_these_energies": {"favours_the_defect": "most", "chemical_potentials_from_elements_at_0_K_eV": {"Cl": -3.1, "O": -4.65}, "in_equilibrium_with": ["solid SrCl₂ from the Materials Project", "solid TiO from the Materials Project"]}}, "ground_state": {"method": "r²SCAN", "program": "our DFT code", "energy_above_hull_meV_per_atom": 0, "magnetic_order": "none"}, "notes_on_the_results": {"notes": ["The perfect crystal gains by a distortion that a defect or a carrier set off in another calculation, so it is probably unstable at 0 K, and these numbers are for the undistorted form.", "Charges from +1 to −1 were calculated, in a supercell of 60 atoms whose images lie 9.6 Å apart. There, at one mean-value k-point, away from Γ, VASP relaxed six defect structures with PBEsol, and then, with r²SCAN, the best at each charge that the defect held. A relaxation stops, often at its first step in the second functional, once it is predicted to gain under 4 meV more in the first or 8 meV in the second, and that gain is counted. One that runs out of steps may have up to 50 meV left. The size correction (after Kumagai and Oba) uses a static permittivity taken as over 200. In our DFT code's perturbation theory with r²SCAN a polar vibration is imaginary, at 87i cm⁻¹, so the crystal has no static permittivity of its own, and that vibration is taken as real and very soft.", "Aligned by the mean electrostatic potential, HSE06's valence-band top lies 0.70 eV below r²SCAN's, and its conduction-band bottom 0.40 eV above r²SCAN's, whose gap is 2.24 eV with the supercell's settings. Unless it is said below, a deep level stays put while those edges move, so its depth changes by that edge's shift.", "The formation energies and levels are from single points in our DFT code with r²SCAN, at the same k-point, on the structures that VASP relaxed: the perfect cell's and the defect's at a charge of +1. The elements' energies are our DFT code's too, as the chemical potentials are. The structures, the spins, the orbitals that decide which states count, the band masses and the changes in the larger supercell are VASP's. So are r²SCAN's own gap and band edges above.", "With r²SCAN, VASP also relaxed the states that are stable or nearly so in a larger supercell, of 130 atoms whose images lie 12.4 Å apart, and corrected them likewise. That changed their energies by −0.08 eV at +1. The results include those changes, while the structures and any other state's energy are the first cell's. Counting from the valence-band top, the first cell alone gave (+1/0) shallow, under 0.01 eV from the conduction-band bottom by a hydrogen-like model.", "The level (+1/0) is shallow: no deeper state of its electron was found by a search that began in PBEsol, and a hydrogen-like model with a calculated band mass of 0.9 free-electron masses binds it by under 0.01 eV.", "At a charge of +1, it has 2 Ti at 2.29 Å and 4 Sr at 2.88 to 2.91 Å, where O had 2 Ti at 1.95 Å and 4 Sr at 2.76 Å.", "At a charge of −1 each of the search's usual starting structures that settled in PBEsol left the extra electrons in its conduction band, which lies too low, or just below it, in an orbital that reaches far from the defect. In the perfect supercell, the best of nine other k-points puts the lowest empty level 0.10 eV higher than the usual one does. So two distorted starting structures were relaxed again at that k-point, whose total energies can't be set against the usual one's. None gave a settled structure with those electrons localised below the usual k-point's conduction band. A DX centre isn't ruled out.", "Cl₂ and O₂ are taken as no richer than at 1000 K and 1 bar, and all else is at 0 K. With the Fermi level less than 0.81 eV above the valence-band top its energy is below zero, so it would form until it had pushed the Fermi level back."]}, "run_times": {"this_property": ["Our DFT code, r²SCAN single point, 3 runs: from 6 s (5 atoms, 128 k-points) to 17 s (60 atoms, 1 k-point, charged cell) on 4 vCPUs (Intel Xeon), summing to 34 s.", "Our DFT code, HSE06 single point (5 atoms, 128 k-points): 5 s on 16 vCPUs (AMD EPYC).", "Our DFT code, r²SCAN single point with band energies (5 atoms, 500 k-points, bands at 4 k-points): 4 s on 4 vCPUs (AMD EPYC).", "Our DFT code, r²SCAN DFPT Γ-point phonons, permittivity and Born charges with their ground state (5 atoms, 256 k-points, 256-point k-mesh for the density and further k-points of its own for the field's response): 16 s on 4 vCPUs (Intel Xeon 6975P-C).", "pydefect, finite-size charge corrections, 7 runs: 2 to 3 s each on 4 vCPUs (AMD EPYC), summing to 18 s.", "Its runs, timed or not, include those on the perfect crystal, and any on an element, but not those behind its hull of competing phases."]}}